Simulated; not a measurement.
{"formula": "SrMgRu2Ge2", "space_group": "P4mm", "property": "relaxed structure and formation energy", "method": {"name": "r²SCAN", "program": "dft", "known_error": "On alloys and other crystals with few anions or none in our tests, it missed measured formation enthalpies by 0.05 eV per atom and volumes by 1.5% on average. Its competing phases and elements may have used any of our builds. Put on one zero, their energies agreed within 0.13 meV per atom in nine of ten, but about one magnetic run in fifty ended in another state."}, "notes": ["A learned potential took the relaxation's first steps, and DFT finished it. No distortion of lower symmetry was looked for, except any that an order of spins or orbitals brings, so the crystal may be unstable against one.", "The hull is built from a list of measured and predicted phases of these elements, in the same method. Most of those were relaxed by a learned potential and then loosely by DFT, which in a few left the potential's cell as it was.", "In our tests the cohesive energies of 22 transition metals missed by 0.4 eV per atom on average, and a compound carries its elements' errors in proportion.", "The states at the Fermi level are averaged over about 0.1 eV.", "A label such as Ge1 counts that element's sites, in the structure's order.", "Our list of phases has no other structure of this formula, so none was compared."], "values": {"formation_energy_eV_per_atom": -0.435, "energy_above_hull_meV_per_atom": 53, "cohesive_energy_eV_per_atom": 4.41, "band_gap_eV": 0.0, "states_at_fermi_level_per_eV_per_atom": 0.36, "unenhanced_sommerfeld_coefficient_mJ_per_K2_per_mol_of_atoms": 0.86, "density_g_per_cm3": 6.24, "volume_Å3_per_atom": 20.38, "magnetic_order": "none", "dimensions_of_bonding": 3, "is_polar": true, "nearest_neighbours_Å": {"Ru–Ge": 2.42, "Mg–Ru": 2.81, "Sr–Ge": 3.15}, "neighbours": {"Sr": "6 Ge (1 at 3.15, 4 at 3.22 and 1 at 3.44 Å), 4 Ru at 3.18 Å and 4 Mg at 3.91 Å", "Mg": "4 Ru at 2.81 Å, 6 Ge (1 at 3.09, 4 at 3.13 and 1 at 3.50 Å) and 4 Sr at 3.91 Å", "Ru": "4 Ge (2 at 2.42 and 2 at 2.51 Å), 2 Mg at 2.81 Å, 4 Ru at 3.05 Å and 2 Sr at 3.18 Å", "Ge1": "4 Ru at 2.42 Å, 4 Mg at 3.13 Å and 1 Sr at 3.15 Å [1 more Sr at 3.44 Å]", "Ge2": "4 Ru at 2.51 Å, 2 Mg at 3.09 and 3.50 Å and 4 Sr at 3.22 Å"}, "shortest_distances_of_other_pairs_Å": {"Ge–Ge": 3.87}, "lowest_mixture_of_other_formulas": [{"formula": "SrRu2Ge2", "space_group": "Fddd", "share_of_atoms": 0.595, "formation_energy_eV_per_atom": -0.55, "structure_is_by_analogy": true}, {"formula": "MgRuGe", "space_group": "P4/nmm", "share_of_atoms": 0.143, "formation_energy_eV_per_atom": -0.371, "structure_is_from": "OQMD"}, {"formula": "SrMgGe", "space_group": "P4/nmm", "share_of_atoms": 0.143, "formation_energy_eV_per_atom": -0.64, "structure_is_by_analogy": true}, {"formula": "Mg3Ru2", "space_group": "P4_132", "share_of_atoms": 0.119, "formation_energy_eV_per_atom": -0.138, "structure_is_from": "the Materials Project"}], "energy_above_that_mixture_meV_per_atom": 53}, "structure": {"cell": {"a": 4.308, "c": 6.589}, "sites": [["Sr", "1a", 0, 0, 0], ["Mg", "1b", 0.5, 0.5, 0.3714], ["Ru", "2c", 0.5, 0, 0.645], ["Ge", "1a", 0, 0, 0.4774], ["Ge", "1b", 0.5, 0.5, 0.8409]], "relaxed_in": "r²SCAN", "before_relaxation": {"source": "a calculated one from the Open Quantum Materials Database", "space_group": "P4mm", "cell": {"a": 4.334, "c": 6.577}, "sites": [["Sr", "1a", 0, 0, 0], ["Mg", "1b", 0.5, 0.5, 0.3628], ["Ru", "2c", 0.5, 0, 0.6451], ["Ge", "1a", 0, 0, 0.4742], ["Ge", "1b", 0.5, 0.5, 0.8462]]}}, "notes_on_the_results": {"notes": ["The formation energy is relative to fcc Sr (ferromagnetic in r²SCAN, unlike the real metal; the moments lower that metal by about 8 meV per Sr atom), hcp Mg, hcp Ru and diamond Ge.", "No lower state came from starting with parallel spins."]}, "run_times": {"relaxation_and_ground_state": ["The learned potential PET-MAD, first guess at the structure, which DFT may not use (6 atoms): 14 s on 4 vCPUs (AMD EPYC).", "r²SCAN single point, 5 runs (6 atoms): from 9 s (256 k-points, light settings) to 15 s (720 k-points) on 4 vCPUs (AMD EPYC), summing to 60 s.", "r²SCAN relaxation (6 atoms, 294 k-points, 6 steps): 19 s on 4 vCPUs (AMD EPYC).", "r²SCAN single point with band energies (6 atoms, 384 k-points, bands at 186 k-points): 20 s on 4 vCPUs (AMD EPYC).", "Together these used 7.5 vCPU-minutes."]}}